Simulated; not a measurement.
{"formula": "Tm2CdS4", "space_group": "Fd-3m", "property": "quasiparticle band gap", "method": {"name": "G₀W₀ from r²SCAN, without phonons or spin–orbit coupling", "program": "our DFT code", "known_error": "In our tests on six semiconductors with 4f electrons in the core, G₀W₀ from r²SCAN missed the measured optical gap by up to 0.5 eV, either way."}, "notes": ["Excitons absorb light below this gap: by some tens of meV in a covalent semiconductor, by up to several tenths of an eV in an oxide, and by 1 to 4 eV where molecular ions or separate groups, such as NO₂⁻ or VO₄³⁻, hold them.", "Our DFT code gives the quasiparticle levels, and our own scripts extrapolate them in plane waves and k-points and interpolate them onto a denser mesh of k-points.", "The remaining notes are on the crystal's structure and ground state.", "Tm is calculated as trivalent, with its 4f electrons held in the core, so their moment and levels are left out. Its PAW file is pslibrary's, regenerated with an added f projector that was set by agreement with VASP."], "caution": "The crystal's structure or ground state is in some doubt; see the notes after the results.", "structure": {"origin_choice": 2, "cell": {"a": 11.11}, "sites": [["Tm", "16c", 0, 0, 0], ["Cd", "8b", 0.375, 0.375, 0.375], ["S", "32e", 0.2421, 0.2421, 0.2421]], "relaxed_in": "r²SCAN", "starting_structure": "a calculated one from the Materials Project"}, "values": {"band_gap_eV": 2.79, "gap_type": "direct", "valence_top_at": "Γ", "conduction_bottom_at": "Γ", "least_direct_gap_eV": 2.79, "numerical_error_eV": 0.08, "quasiparticle_weight_at_valence_top": 0.77, "quasiparticle_weight_at_conduction_bottom": 0.81, "gap_between_the_same_states_in_r²SCAN_eV": 1.61, "gap_between_the_same_states_with_bare_exchange_eV": 8.3}, "measured": ["Measured: band gap 2.4 eV (spinel).", "Measured: optical gap 2.4 eV (spinel, approximate, optical absorption)."], "ground_state": {"method": "r²SCAN", "program": "our DFT code", "energy_above_hull_meV_per_atom": 0, "band_gap_eV": 1.61, "magnetic_order_without_4f_moments": "none"}, "notes_on_the_results": {"notes": ["On 16 k-points, with the screening and the empty bands cut off at 100 eV, G₀W₀'s gap is an unconverged 2.53 eV. Extrapolating the mesh, from 8 and 16 points, changes that by +0.07 eV. Extrapolating the basis, by runs with harder PAW files and cutoffs of up to 260 eV on a coarser mesh, and by a remainder that is fitted to higher cutoffs in small cells, changes it by +0.20 eV. The numerical error is about ±0.08 eV, mostly from the k-mesh.", "The 4f electrons of Tm are held in the core, so this is the gap between the other bands, and any 4f level inside it is missed. There is no harder PAW file with that core, so every run has the usual one.", "The remaining notes are on the crystal's structure and ground state.", "Learned potentials relaxed some other structures of this formula and put them higher, and DFT didn't calculate them, so one may still be lower."]}, "run_times": {"this_property": ["Our DFT code, G₀W₀@r²SCAN quasiparticle energies with their ground state, 5 runs (14 atoms): from 20 s (1 k-point, 844 bands, 100 eV screening cutoff) to 3.3 min (16 k-points, 844 bands, 100 eV screening cutoff) on 4 vCPUs, summing to 7.6 min.", "Our DFT code, G₀W₀@r²SCAN quasiparticle energies with their ground state (14 atoms, 1 k-point, 3,330 bands, 260 eV screening cutoff): 2.3 min on 16 vCPUs (AMD EPYC).", "Our DFT code, r²SCAN single point with band energies (14 atoms, 3×3×3 k-mesh, bands at 1 k-point): 4 s on 4 vCPUs (AMD EPYC).", "Together these used 67 vCPU-minutes."]}}